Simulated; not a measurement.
{"formula": "Ta12MoO33", "space_group": "C2", "property": "vacancy", "of": {"defect": "O vacancy", "site": ["O", "2b", 0, -0.0002, 0.5], "charge": 0}, "method": {"name": "r²SCAN supercell, relaxed in a fixed cell", "program": "dft", "known_error": "In 25 pure metals the vacancy's energy was 0.3 eV from the measured one on average and up to 1.1 eV off, and O's in twelve oxides 0.8 eV and up to 1.9; no alloy or metallic compound was checked, and of magnetic compounds only two oxides, whose O vacancies were 0.3 and 0.9 eV too high."}, "notes": ["It is in a supercell of 138 atoms that repeats every 11.5 Å.", "In the compound the chemical potential of O is at most its element's, and wherever it is lower, the vacancy costs less by as much.", "This functional tends to spread electrons that may really be localised, with a distortion and a deep level, and no starting structure was made to localise a single one.", "Only the neutral defect was calculated, though in a crystal with a gap a charged one may cost less.", "An element's sites are numbered in the order in which the structure lists them.", "The values leave out spin–orbit coupling.", "The remaining notes are on the crystal's structure and ground state.", "The gap in r²SCAN is typically 20 to 30% too narrow, by our tests."], "values": {"formation_energy_with_its_atom_put_in_its_element_eV": 4.99, "the_same_with_no_atom_moved_eV": 6.99, "element_as": "O₂ molecules", "change_of_net_moment_muB": null}, "structure": {"cell": {"a": 22.381, "b": 3.821, "c": 17.799, "beta": 123.43}, "sites": [["Ta", "4c", 0.035, 0.0015, 0.2862], ["Ta", "4c", 0.0831, 0, 0.6192], ["Ta", "4c", 0.1305, 0.504, 0.2322], ["Ta", "4c", 0.1337, 0.9953, 0.955], ["Ta", "4c", 0.2016, 0.0007, 0.5263], ["Ta", "4c", 0.2474, 0.4982, 0.1372], ["Mo", "2a", 0, 0.2481, 0], ["O", "2b", 0, -0.0002, 0.5], ["O", "4c", 0.0241, 0.0008, 0.6738], ["O", "4c", 0.0337, 0.5005, 0.0982], ["O", "4c", 0.049, -0.0001, 0.8442], ["O", "4c", 0.0504, 0.5015, 0.2696], ["O", "4c", 0.0719, 0.999, 0.0135], ["O", "4c", 0.0898, 0.5, 0.6311], ["O", "4c", 0.1058, 0.002, 0.2307], ["O", "4c", 0.1225, 0.0011, 0.4029], ["O", "4c", 0.1472, 0.0004, 0.5739], ["O", "4c", 0.1492, 0.4976, 0.9905], ["O", "4c", 0.1751, -0.0009, 0.7498], ["O", "4c", 0.1786, 0.4992, 0.1748], ["O", "4c", 0.1969, -0.0015, 0.9183], ["O", "4c", 0.2074, 0.501, 0.3491], ["O", "4c", 0.2218, 0.5008, 0.5189], ["O", "4c", 0.2233, -0.0019, 0.1013]], "relaxed_in": "r²SCAN", "starting_structure": "a calculated one from the Materials Project"}, "ground_state": {"method": "r²SCAN", "program": "dft", "energy_above_hull_meV_per_atom": 0, "magnetic_order": "none"}, "notes_on_the_results": {"notes": ["Of the sites that DFT relaxed, the cheapest is O1.", "Relaxing moves the nearest atoms: 2 Ta by 0.35 Å outwards. The distances that shorten by 0.4 Å or more, to under 3.6 Å, are 2 O–O from 4.16 to 3.52 Å.", "It has a moment of 0.33 μB. This cell's electrons don't divide between the spins in whole numbers, as a lone defect's would, so its moment is unsure. The largest moment of a single atom, 0.3 μB, is on 1 Mo at 9.0 Å from the empty site. No start put an electron on a chosen atom, so other placements may be lower. The crystal's gap in r²SCAN is 2.79 eV, and the vacancy leaves 2.0 electrons in the conduction band or near it. Electrons or holes crowd the band of so small a cell, and an estimate of that, 0.08 eV, has been taken off the energy. Even so, the vacancy's energy can lie 0.5 eV from a lone one's.", "A learned potential (PET-OMat) gave DFT its first guesses, and found no other low minimum by pushing the atoms around this vacancy. From the undistorted crystal, DFT reached the same energy. Also relaxed: O9, 0.25 eV higher (its largest move is Mo's 0.70 Å, its shortest new contact is Mo–O at 2.41 Å and its highest filled level lies about 1.8 eV above the valence band); O7, 0.36 eV higher (its largest move is O's 0.28 Å and its highest filled level lies about 2.9 eV above the valence band). Further sites were relaxed only with that potential, which puts O10, O6, O3 and 11 more higher, though it can misrank them."]}, "run_times": {"this_property": ["The learned potential PET-OMat, relaxations of a supercell with a vacancy (137 atoms, 17 defect positions): 2.9 min on 16 vCPUs (AMD EPYC).", "r²SCAN relaxation in a fixed cell, 6 runs (4 k-points): from 4 s (138 atoms, 7 steps) to 10 s (137 atoms, 23 steps) on one H100 GPU, summing to 39 s.", "r²SCAN relaxation in a fixed cell, 2 runs (137 atoms, 4 k-points): 2.3 min (14 steps) and 3.3 min (spin-polarised, 11 steps) on 16 vCPUs (AMD EPYC).", "r²SCAN single point, 2 runs (137 atoms, 4 k-points, spin-polarised): 5 s each on one H100 GPU.", "r²SCAN single point, 6 runs: from 22 s (46 atoms, 36 k-points) to 3.2 min (137 atoms, 12 k-points, spin-polarised) on 16 vCPUs, summing to 9.2 min.", "r²SCAN single point, 8 runs (137 atoms, 4 k-points): from 1.8 min to 5.1 min (spin-polarised) on 4 vCPUs, summing to 23 min.", "Together these used 6.2 vCPU-hours and 49 s of an H100.", "Its runs, timed or not, include those on the perfect crystal, but not any shared ones behind its element's energy."]}}